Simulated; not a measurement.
{"molecule": "Nb(tBu)F4", "what": "The cross section and rate for the ionisation of (tert-butyl)tetrafluoroniobium by electrons, with its polarisability, in the gas", "formula": "C4H9F4Nb", "ligands": {"tBu": "tert-butyl"}, "about": "Each species is calculated as one molecule in vacuum, in its lowest form found. Molecules are chosen to fill series, and some have never been made.", "series": ["The ions of NbF4X, in the gas"], "method": {"structure": "The lowest form found of the neutral, a singlet, from starts that the learned potential OrbMol-v2 proposed. It was relaxed in ωB97X-D3(BJ), in PySCF.", "cross_section": "The binary-encounter-Bethe (BEB) model of Kim and Rudd (Phys. Rev. A 50, 3954), a formula with no fitted constant, on the binding and kinetic energies of Hartree–Fock orbitals from PySCF 2.15.1. Those are in def2-TZVP. The level with the largest share (100%) of the orbital that ωB97X-D3(BJ)'s ion lacks is moved to ωB97M-V's vertical ionisation energy, as is any that lies above that, and the others keep Hartree–Fock's energies, which are often too deep. The rates depend strongly on those levels, so they're rougher than the peak. It's the total over all the ions that a collision gives, but leaves out excitation followed by autoionisation. Orbitals of like energies are listed together. Atoms beyond Ne have that basis uncontracted, and SBKJC core potentials, after Huo and Kim (Chem. Phys. Lett. 319, 576). Ionisation from those cores is left out.", "on_G₀W₀'s_levels": "The same sum, on ωB97X-D3(BJ)'s orbitals in that basis, with their binding energies from PySCF's G₀W₀ (density-fitted, by analytic continuation), and with no level moved. Each estimates a band of the photoelectron spectrum, without spin–orbit coupling, though beyond about 20 eV a real band often breaks up into satellites. Levels that DFT puts deeper than 40 eV only keep DFT's energies, and are marked so. A level's make-up is Löwdin's, in the free atoms' orbitals.", "dipole_and_polarisability": "ωB97M-V without its VV10 term, in PySCF, with all electrons in x2c-TZVPPall and diffuse functions. The polarisability is the electronic part alone, from the dipole in small static fields."}, "checks_against_measurements": ["On 1 measured peak cross section of a transition metal's compound, BEB on Hartree–Fock's levels is off by 0.30 Å² (2.0%), but that is too few to judge. BEB on G₀W₀'s levels is off by 9.7%.", "The rates, and the cross sections away from the peak, aren't checked.", "On 23 measured first photoelectron bands of transition metals' compounds (mostly closed shells), G₀W₀ is off by a mean of 0.25 eV (2.6%) and at most 0.7 eV, which passes the limit of 5% that was set beforehand. Their deeper levels aren't checked.", "On 16 measured polarisabilities (of hydrides, halides, three metallocenes and OsO4), ωB97M-V is off by a mean of 0.31 Å³ (3.6%), which passes the limit of 6% that was set beforehand, as do its trends. It had no case like this one, so this counts as unchecked."], "vertical_ionisation_energy_eV": {"ωB97M-V": 9.98, "PBE0-D3(BJ)": 9.82, "r²SCAN-D4": 9.58, "B2GP-PLYP-D3(BJ)": 9.98}, "Hartree–Fock_orbitals_[binding_eV,kinetic_eV,electrons]": [[11.2, 40.9, 2, "moved to the ionisation energy"], [13.7, 34.2, 4], [14.8, 29.5, 2], [15.1, 31.4, 2], [15.5, 29.9, 2], [16.6, 52.8, 2], [16.7, 76.7, 2], [16.9, 53.0, 2], [17.1, 45.4, 2], [17.2, 83.2, 4], [17.6, 69.1, 2], [17.9, 80.7, 4], [18.1, 44.7, 2], [18.7, 74.3, 4], [19.3, 75.1, 4], [20.0, 78.4, 2], [21.1, 36.2, 2], [26.2, 34.8, 4], [30.3, 35.1, 2], [41.3, 105.8, 4], [42.6, 104.6, 4], [51.0, 48.2, 6], [80.0, 31.3, 2], [306.3, 435.9, 8], [715.3, 1013.4, 8]], "BEB_cross_section_Å²": {"10 eV": 0.00228, "12 eV": 0.235, "15 eV": 0.733, "20 eV": 3.15, "30 eV": 8.56, "50 eV": 14.0, "70 eV": 15.9, "100 eV": 16.5, "200 eV": 14.3, "500 eV": 9.01, "1000 eV": 5.63}, "its_peak": {"eV": 96, "Å²": 16.5}, "BEB_rate_coefficient_for_Maxwellian_electrons_m³_per_s": {"kT = 2 eV": {"value": 1.4e-16, "with_the_methods'_highest_and_lowest_ionisation_energies": [1.4e-16, 1.8e-16]}, "kT = 3 eV": {"value": 1.4e-15, "with_the_methods'_highest_and_lowest_ionisation_energies": [1.4e-15, 1.6e-15]}, "kT = 5 eV": {"value": 1.2e-14, "with_the_methods'_highest_and_lowest_ionisation_energies": [1.2e-14, 1.3e-14]}, "kT = 10 eV": {"value": 8.2e-14, "with_the_methods'_highest_and_lowest_ionisation_energies": [8.2e-14, 8.4e-14]}}, "on_G₀W₀'s_levels": {"G₀W₀_levels_[binding_eV,kinetic_eV,electrons,make-up]": [[10.2, 42.7, 2, "48% C 2p, 21% Nb 4d"], [12.6, 35.2, 4, "72% C 2p, 24% H 1s"], [13.8, 33.1, 2, "55% C 2p, 38% H 1s"], [14.0, 43.9, 2, "45% C 2p, 28% H 1s"], [14.2, 66.0, 4, "61% F 2p, 24% C 2p"], [14.6, 88.5, 2, "94% F 2p"], [14.7, 76.8, 4, "83% F 2p"], [14.9, 72.2, 2, "75% F 2p"], [15.3, 80.5, 4, "91% F 2p"], [15.6, 36.6, 2, "57% C 2p, 22% H 1s"], [15.6, 49.7, 2, "40% F 2p, 38% C 2p"], [16.3, 53.1, 2, "48% F 2p, 26% C 2p"], [16.3, 63.4, 2, "58% F 2p"], [16.4, 38.4, 2, "50% C 2p, 22% F 2p"], [16.5, 78.7, 2, "84% F 2p"], [16.7, 67.7, 2, "75% F 2p, 22% Nb 4d"], [17.2, 78.3, 2, "78% F 2p"], [18.7, 36.8, 2, "37% C 2p, 30% C 2s"], [23.0, 35.6, 4, "48% C 2s, 32% H 1s"], [25.9, 35.8, 2, "65% C 2s"], [35.3, 109.2, 4, "91% F 2s"], [36.2, 106.1, 4, "86% F 2s"], [45.1, 46.5, 6, "92% Nb 4p", "DFT's"], [70.1, 31.2, 2, "96% Nb 4s", "DFT's"], [280.1, 435.5, 8, "99% C 1s", "DFT's"], [673.8, 1012.9, 8, "100% F 1s", "DFT's"]], "BEB_cross_section_Å²": {"12 eV": 0.195, "15 eV": 1.06, "20 eV": 4.82, "30 eV": 11.2, "50 eV": 17.1, "70 eV": 19.2, "100 eV": 19.6, "200 eV": 16.7, "500 eV": 10.4, "1000 eV": 6.47}, "its_peak": {"eV": 92, "Å²": 19.6}, "BEB_rate_coefficient_for_Maxwellian_electrons_m³_per_s": {"kT = 2 eV": 1.9e-16, "kT = 3 eV": 2e-15, "kT = 5 eV": 1.7e-14, "kT = 10 eV": 1.1e-13}, "agreement": "Its first level, at 10.18 eV, is 2% above ωB97M-V's vertical ionisation energy. Its peak is 19% above that on Hartree–Fock's levels, and its rate at kT = 3 eV is 39% above theirs."}, "in_ωB97M-V": {"dipole_moment_D": 2.94, "mean_polarisability_Å³": 13.9}, "atoms_in_ωB97X-D3(BJ)_Å": "Nb 0.000 0.000 0.000; C -0.067 -0.318 -2.881; C -1.053 -0.627 -1.742; C -2.373 0.129 -1.931; C -1.318 -2.135 -1.611; H 0.892 -0.845 -2.759; H 0.136 0.762 -2.971; H -0.505 -0.647 -3.839; H -2.216 1.210 -2.051; H -3.056 -0.019 -1.080; H -2.879 -0.251 -2.836; H -1.911 -2.373 -0.712; H -0.388 -2.719 -1.573; H -1.903 -2.474 -2.484; F -1.091 1.518 0.168; F -0.681 -0.689 1.578; F 1.147 -1.477 -0.185; F 1.447 1.122 -0.304", "run_times": ["ωB97X-D3(BJ) relaxations of a neutral species, with its vibrations, and its single points in four functionals and with spin–orbit coupling, and its ions at that structure, its Hartree–Fock orbitals and its dipole in small fields, in PySCF (18 atoms): 1,265 s on 8 vCPUs (AMD EPYC).", "ωB97X-D3(BJ) single points of a neutral and its cation, with the neutral's Hartree–Fock orbitals and G0W0 levels, in PySCF (18 atoms): 332 s on 8 vCPUs (AMD EPYC)."]}